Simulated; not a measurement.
{"formula": "AlSiAsS", "space_group": "P3m1", "property": "refractive index and optical absorption", "method": {"name": "r²SCAN+rVV10 by independent particles, moved to HSE06's gap, without excitons, local fields, phonons or spin–orbit coupling", "program": "dft", "known_error": "In our tests on 54 crystals with direct gaps over 1.2 eV, it missed the refractive index measured below the gap by 3% on average, while Abbe numbers were about a quarter too high, and absorption near the edge was often only half the measured."}, "notes": ["Local fields would lower the index and the absorption most for light polarised perpendicular to its layers. In our tests on four layered semiconductors, that index less the one within the layers was 0.2 to 0.6 too high, so a large birefringence may be half the real one, and a small one many times too small or of the wrong sign.", "The onsets share the error of HSE06's gap. In our tests on 150 semiconductors to which it gave 1 to 4 eV, HSE06 missed the measured gap by 0.3 eV on average, and was up to about 1 eV too narrow in ionic ones.", "Coordinates of k are in the reciprocal axes of the conventional cell.", "The remaining notes are on the crystal's structure and ground state.", "The gap in r²SCAN+rVV10 is typically 20 to 30% too narrow, by our tests."], "structure": {"cell": {"a": 3.641, "c": 7.882}, "sites": [["Al", "1a", 0, 0, 0], ["Si", "1a", 0, 0, 0.3082], ["As", "1b", "1/3", "2/3", 0.4474], ["S", "1c", "2/3", "1/3", 0.8759]], "relaxed_in": "r²SCAN+rVV10", "starting_structure": "a calculated one from the Alexandria database"}, "values": {"refractive_index_at_long_wavelengths": 2.72, "electronic_permittivity": 7.4, "refractive_index_at_589_nm": 2.97, "refractive_index_at_589_nm_by_polarisation": {"across c": 3.07, "along c": 2.75}, "birefringence_at_long_wavelengths": 0.264, "birefringence_at_589_nm": 0.318, "abbe_number": null, "onset_of_direct_absorption_at_1_per_μm_eV": 2.71, "onset_above_band_gap_eV": 0.95, "onset_of_direct_absorption_at_10_per_μm_eV": 3.14, "direct_absorption_at_589_nm_per_μm": 0, "efficiency_of_an_ideal_solar_cell_0.5_μm_thick_by_direct_absorption_percent": 5.0}, "ground_state": {"method": "r²SCAN+rVV10", "program": "dft", "energy_above_hull_meV_per_atom": 102, "magnetic_order": "none"}, "notes_on_the_results": {"notes": ["Every transition is moved up by 0.38 eV, which makes the least direct gap 2.71 eV, as in HSE06. The band gap in HSE06 is 1.76 eV, and without phonons nothing is absorbed between the two.", "The transition across r²SCAN+rVV10's least direct gap, at a point near k = (0.32, 0, 0.2), is allowed: its Kane energy 2|p|²/m is 1.26 eV, as a mean over polarisations (1.2 across c and 1.3 along c).", "Up to 10 eV, the mean ε₂, smoothed by 0.1 eV, has peaks of 15 at 4.8 eV, 13 at 5.6 eV and 13 at 7.1 eV.", "The mean index rises by 0.2543 from 656 to 486 nm, for an Abbe number of 7.7, which doesn't count, since the crystal absorbs at or near those wavelengths.", "Sunlight (AM1.5G) offers 20.7 mA/cm² above the band gap of 1.76 eV, of which a film 500 nm thick on a mirror, with no reflection at its front, absorbs 3.8 by direct transitions. With only the radiative loss of a perfect absorber with that gap, a film's efficiency would be 5.0%. With so indirect a gap a real film also absorbs with a phonon's help, as silicon does, and could be far more efficient."]}, "run_times": {"this_property": ["HSE06 single point with band energies (4 atoms, 243 k-points, bands at 6 k-points): 19 s on 16 vCPUs (AMD EPYC).", "r²SCAN+rVV10 single point with independent-particle optics (4 atoms, 243 k-points, 32 bands, k·p interpolation between the k-points): 13 s on 4 vCPUs (AMD EPYC).", "r²SCAN+rVV10 single point with independent-particle optics (4 atoms, 243 k-points, 1 k-point for the optics, 8 empty bands): 9 s on 4 vCPUs (AMD EPYC).", "Together these used 6.5 vCPU-minutes."]}}